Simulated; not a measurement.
{"formula": "BaTiO3", "space_group": "C2/c", "property": "band gap", "method": {"name": "HSE06, without phonons or spin–orbit coupling, but for the values that name the coupling", "program": "dft"}, "notes": ["Coordinates of k are in the reciprocal axes of the conventional cell.", "The remaining notes are on the crystal's structure and ground state.", "The crystal lies 113 meV per atom above another structure of this formula, a measured one (COD 9016624) in space group R3m."], "values": {"band_gap_eV": 5.81, "gap_type": "direct", "valence_top_at": "zone-boundary point k = (0, 1, 0)", "conduction_bottom_at": "zone-boundary point k = (0, 1, 0)", "least_direct_gap_eV": 5.81, "band_gap_with_spin_orbit_eV": 5.81}, "measured": ["Measured on BaTiO3 (tetragonal, P4mm): band gap 3.3 eV.", "Measured on BaTiO3 (P4mm): band gap 3.3 eV (n-type).", "Measured on BaTiO3 (perovskite, P4mm): band gap 3.3 eV (approximate).", "Measured on BaTiO3 (tetragonal, P4mm): smallest direct gap 3.13 eV (single crystal, 298 K, from k^2 extrapolation, optical absorption edge).", "Measured on BaTiO3 (P4mm): smallest direct gap 3.05 eV (298 K, optical absorption)."], "structure": {"cell": {"a": 10.982, "b": 10.933, "c": 6.082, "beta": 102.34}, "sites": [["Ba", "4e", 0, 0.098, 0.25], ["Ba", "4e", 0, 0.6803, 0.25], ["Ti", "8f", 0.2102, 0.4129, 0.2633], ["O", "8f", 0.1254, 0.1084, 0.6736], ["O", "8f", 0.1335, 0.2776, 0.1652], ["O", "8f", 0.1588, 0.4768, 0.5207]], "relaxed_in": "r²SCAN", "starting_structure": "a calculated one from the Alexandria database"}, "ground_state": {"method": "r²SCAN", "program": "dft", "energy_above_hull_meV_per_atom": 113, "band_gap_eV": 4.59, "magnetic_order": "none"}, "notes_on_the_results": {"notes": ["The conduction bands are as low at Γ, to within 0.01 eV.", "Spin–orbit coupling doesn't change the gap in r²SCAN on this structure, and so is taken not to change HSE06's."], "on_the_method": {"known_error": "In our tests on 35 oxides of early transition metals to which it gave over 4 eV, HSE06's gap was always wider than the measured one, mostly an edge of absorption, by 1.0 eV on average."}}, "run_times": {"this_property": ["HSE06 single point with band energies (20 atoms, 18 k-points, bands at 5 k-points): 21 s on 16 vCPUs (AMD EPYC).", "r²SCAN+SOC single point with band energies (20 atoms, 30 k-points, with a search for the band edges over many further k-points): 36 s on 16 vCPUs (AMD EPYC).", "Together these used 15 vCPU-minutes.", "Of these, the runs added for a study of the band edges with spin–orbit coupling (methods run: r²SCAN+SOC) used 9.6 vCPU-minutes.", "A calculation may also rest on runs that weren't added for it."]}}